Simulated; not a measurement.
{"material": "amorphous SiO₂/largely crystalline HfO₂ with an oxide layer of 50% Ca and 50% Y", "family": "dipole layers between amorphous silica and largely crystalline hafnia", "design": {"dopant": "Ca", "codopant": "Y", "share": 50}, "added_cations_1e14_per_cm2": {"Ca": 3.63, "Y": 3.63}, "method": "Learned potentials made this structure. NEP89 quenched the two films, and PET-MAD relaxed them, and then, with every mass set to 25 u, melted the middle of the stack at 5000 K, held it at 3200 K for 4.5 ps, cooled it to 1400 K in 9 ps and then to 100 K, and relaxed it. r²SCAN at 500 eV (PAW, Γ point, dipole correction) then relaxed it for up to 12 steps, towards 0.12 eV/Å. Atoms tagged 0 stayed where the potentials put them, and those tagged 2 moved as one body. The undoped stacks' and crystalline oxides' values were calculated beforehand in the DFT code, with the same PAW files. A threshold shift is the vacuum step of a blank, which is the same stack with a layer of HfO₂, less this stack's.", "check_against_measurements": "This method missed its check: for six elements, differences between mean shifts were 0.32 V off, where 0.25 was allowed and predicting no change gives 0.44. That supports a large change's direction, and not its size. The other quantities are unchecked. No measured shift was compared for Ca. Measured with Y alone, in other stacks: −0.14 V for 0.1 nm of its oxide, and −0.22 V for 0.7 nm (Zheng et al., IEEE Transactions on Electron Devices, 2022).", "limits": "There is no silicon channel, gate metal or fixed charge, and the layer was put at the interface by hand. The potentials have no explicit long-range electrostatics. PET-MAD's energies favour large dipoles more than r²SCAN's do, so it probably exaggerates differences between layers. The slab's free faces can set its gap. The melt's height is fixed by an assumed volume for each oxide, which the added thickness mostly repeats.", "note": "This is one small glass. Its step scatters from glass to glass by 0.6 to 1.2 V, depending on the layer, so only the mean of many is a prediction. A state's shares are as the DFT code divides it among the atoms, and another division would give other shares.", "zero_of_the_shifts": "The blank only adds HfO₂ to HfO₂, which should shift nothing, yet its vacuum step lies 0.26 ± 0.05 V from that of the stack with no layer, for an unknown cause. So the zero of these shifts is unsure by about that much, and those from the blank were mostly more negative than the measured ones.", "threshold_shift_of_all_cells_V": {"mean": -0.735, "standard_error": 0.08, "cells": 128, "mean_from_the_stack_with_no_layer": -0.47}, "r2SCAN": {"vacuum_step_hafnia_less_silica_eV": -1.207, "slab_gap_eV": 4.433, "highest_filled_state_shares": {"O": 0.95, "Si": 0.02, "Hf": 0.0, "Ca": 0.0, "Y": 0.02}, "lowest_empty_state_shares": {"O": 0.44, "Si": 0.01, "Hf": 0.51, "Ca": 0.02, "Y": 0.01}, "threshold_shift_V": -0.688, "largest_force_left_eV_per_angstrom": 0.093, "dopants": {"Ca": {"effective_coordination_number": 5.53, "oxygen_bond_angstrom": 2.405, "share_of_its_oxygens_on_Si": 0.5, "share_of_its_oxygens_on_Hf": 0.64}, "Y": {"effective_coordination_number": 4.95, "oxygen_bond_angstrom": 2.248, "share_of_its_oxygens_on_Si": 0.73, "share_of_its_oxygens_on_Hf": 0.2}}, "Si_O_Si_bridges": 39, "oxygens_on_one_Si": 18, "O_O_bonds": 0}, "structure_from_the_learned_potentials": {"cell_angstrom": [10.5, 10.5, 29.0], "elements": "O O O O Si Si O Si Si Si Si O O Si O O O O Si O O O Si O O O Si Si O Si Si Si Si O O O O Si O O O Si O Si O O O O Si O O O O O O Si Si O Si O O O O O Si O O O O Si O O Hf O O O O O O O O O O O O O O Hf O Hf O Hf O O Hf O O O O O Hf Hf O Hf O O O O O Hf O Hf Hf Hf O Hf O Hf O Hf O O O O O O Hf Hf Hf O Hf O O O Hf Hf Hf O O O O Hf Hf O Ca Y Y O O Ca O O Y O Ca O Ca Y O O O O", "tags": "111001101011111101001001001001000101011101111011100000110100111010100101112111121122211222112212121121212222222112221212121211122212112121121112111111111111111111", "positions_angstrom": [[0.03, 3.502, 12.591], [3.591, 6.759, 10.283], [4.276, 7.497, 15.307], [1.158, 9.436, 7.317], [10.282, 9.322, 8.124], [5.033, 6.177, 14.646], [9.367, 5.962, 16.057], [3.871, 9.848, 6.632], [7.581, 2.264, 12.718], [7.702, 5.45, 6.583], [3.894, 0.169, 9.556], [2.084, 0.669, 14.028], [0.931, 6.725, 10.483], [6.837, 8.115, 13.102], [7.107, 8.848, 11.606], [8.186, 2.413, 14.209], [6.388, 6.367, 6.384], [0.594, 9.847, 12.165], [8.786, 3.986, 8.976], [4.925, 8.612, 6.462], [10.083, 3.849, 9.93], [4.45, 1.598, 8.953], [5.206, 7.167, 7.145], [0.56, 1.588, 10.694], [5.641, 7.363, 8.71], [8.546, 9.056, 5.544], [0.18, 5.044, 16.314], [4.771, 2.083, 7.44], [7.656, 3.997, 5.849], [2.215, 5.781, 10.246], [1.164, 9.407, 5.706], [3.706, 4.853, 8.04], [9.131, 0.048, 5.947], [4.91, 4.851, 9.114], [3.899, 6.18, 7.104], [7.588, 3.869, 10.109], [9.299, 10.493, 7.576], [7.256, 4.875, 11.313], [1.527, 8.491, 14.084], [5.92, 6.818, 13.405], [9.624, 7.906, 7.663], [0.954, 0.042, 10.71], [2.388, 4.717, 11.434], [0.973, 9.999, 13.78], [5.009, 10.175, 10.673], [0.422, 7.996, 5.298], [2.534, 0.082, 10.432], [6.146, 5.996, 10.982], [5.077, 6.306, 9.829], [3.931, 3.467, 7.208], [6.352, 2.299, 7.308], [4.395, 0.877, 6.397], [0.125, 0.099, 5.24], [2.744, 9.601, 5.447], [6.503, 1.109, 12.335], [6.05, 10.118, 11.914], [9.46, 7.758, 6.027], [10.192, 10.231, 14.72], [7.792, 2.586, 6.654], [8.871, 6.288, 5.807], [6.938, 3.816, 12.556], [8.29, 7.927, 13.774], [6.081, 5.426, 15.617], [8.246, 1.367, 5.664], [2.951, 0.938, 15.431], [8.867, 2.793, 7.865], [5.763, 9.401, 13.422], [2.251, 5.004, 8.739], [7.91, 5.144, 8.189], [10.125, 2.794, 11.22], [3.472, 9.816, 8.22], [0.076, 9.579, 9.707], [2.005, 2.462, 18.324], [0.451, 6.215, 19.477], [1.502, 9.512, 23.757], [3.022, 7.696, 17.987], [8.571, 0.955, 18.062], [8.425, 4.001, 18.065], [3.187, 4.24, 18.054], [6.745, 6.014, 23.76], [3.196, 9.452, 19.998], [0.554, 4.372, 17.796], [1.817, 7.762, 21.94], [9.56, 9.517, 23.708], [9.556, 6.021, 23.715], [0.709, 0.823, 17.941], [2.305, 2.227, 16.203], [5.597, 0.764, 23.329], [4.347, 4.271, 21.747], [8.189, 6.017, 22.238], [5.624, 6.009, 19.493], [4.668, 7.806, 19.506], [4.347, 0.764, 21.742], [7.073, 4.266, 21.944], [2.351, 7.892, 15.777], [7.072, 0.765, 21.944], [3.171, 5.967, 20.069], [4.303, 6.024, 23.705], [8.509, 6.01, 20.103], [0.467, 2.628, 19.69], [5.601, 4.266, 23.332], [4.659, 0.719, 19.695], [7.071, 7.766, 21.947], [4.646, 4.231, 19.606], [1.82, 0.764, 21.94], [9.599, 0.766, 21.754], [9.559, 2.515, 23.709], [6.746, 9.516, 23.76], [1.818, 4.268, 21.934], [2.935, 9.513, 22.224], [4.304, 9.517, 23.697], [9.877, 0.805, 19.595], [1.943, 9.668, 18.294], [0.354, 0.764, 23.335], [9.598, 4.268, 21.755], [5.597, 7.765, 23.333], [1.587, 5.966, 16.193], [0.355, 4.265, 23.336], [7.581, 9.647, 16.261], [0.352, 7.763, 23.338], [8.574, 7.923, 18.002], [1.501, 6.01, 23.758], [8.456, 9.589, 20.053], [1.502, 2.518, 23.751], [5.993, 0.781, 18.066], [3.194, 2.575, 20.057], [7.147, 2.456, 18.583], [2.938, 6.016, 22.227], [8.187, 9.516, 22.236], [4.304, 2.516, 23.696], [9.678, 4.322, 19.574], [6.746, 2.515, 23.756], [5.766, 9.502, 19.932], [3.228, 0.816, 18.279], [8.189, 2.515, 22.235], [9.633, 7.771, 19.675], [2.936, 2.517, 22.222], [5.767, 2.483, 20.072], [8.49, 2.517, 20.154], [9.6, 7.762, 21.754], [0.085, 3.828, 15.259], [2.08, 5.915, 18.406], [7.213, 9.559, 18.294], [4.346, 7.764, 21.744], [4.644, 3.504, 15.937], [8.943, 4.743, 13.943], [1.791, 4.6, 13.411], [8.723, 2.034, 11.582], [8.521, 5.716, 11.892], [9.621, 1.579, 15.857], [5.772, 3.771, 17.891], [0.216, 6.069, 13.5], [10.072, 7.337, 11.958], [0.777, 8.49, 16.972], [5.387, 9.698, 15.734], [4.495, 1.275, 15.198], [7.054, 5.913, 17.666], [9.252, 8.38, 15.823], [5.777, 8.182, 17.813], [3.855, 5.094, 14.299], [0.451, 9.419, 19.64], [2.893, 9.904, 16.162]]}, "structure_after_r2SCAN": {"cell_angstrom": [10.5, 10.5, 29.0], "elements": "O O O O Si Si O Si Si Si Si O O Si O O O O Si O O O Si O O O Si Si O Si Si Si Si O O O O Si O O O Si O Si O O O O Si O O O O O O Si Si O Si O O O O O Si O O O O Si O O Hf O O O O O O O O O O O O O O Hf O Hf O Hf O O Hf O O O O O Hf Hf O Hf O O O O O Hf O Hf Hf Hf O Hf O Hf O Hf O O O O O O Hf Hf Hf O Hf O O O Hf Hf Hf O O O O Hf Hf O Ca Y Y O O Ca O O Y O Ca O Ca Y O O O O", "tags": "111001101011111101001001001001000101011101111011100000110100111010100101112111121122211222112212121121212222222112221212121211122212112121121112111111111111111111", "positions_angstrom": [[0.091, 3.514, 12.531], [3.613, 6.753, 10.29], [4.309, 7.61, 15.136], [1.158, 9.436, 7.317], [10.282, 9.322, 8.124], [5.082, 6.274, 14.543], [9.436, 6.032, 15.925], [3.871, 9.848, 6.632], [7.671, 2.282, 12.647], [7.702, 5.45, 6.583], [3.908, 0.166, 9.549], [2.075, 0.779, 13.918], [0.972, 6.761, 10.43], [6.932, 8.162, 13.008], [7.188, 8.885, 11.511], [8.267, 2.43, 14.138], [6.388, 6.367, 6.384], [0.547, 9.962, 12.11], [8.786, 3.986, 8.976], [4.925, 8.612, 6.462], [10.106, 3.9, 9.891], [4.45, 1.598, 8.953], [5.206, 7.167, 7.145], [0.639, 1.646, 10.563], [5.641, 7.363, 8.71], [8.546, 9.056, 5.544], [0.259, 5.134, 16.186], [4.771, 2.083, 7.44], [7.656, 3.997, 5.849], [2.233, 5.79, 10.227], [1.164, 9.407, 5.706], [3.706, 4.853, 8.04], [9.131, 0.048, 5.947], [4.916, 4.852, 9.106], [3.899, 6.18, 7.104], [7.599, 3.86, 10.102], [9.299, 10.493, 7.576], [7.308, 4.907, 11.281], [1.504, 8.589, 13.977], [6.02, 6.87, 13.32], [9.624, 7.906, 7.663], [0.974, 0.089, 10.654], [2.412, 4.707, 11.39], [0.96, 10.105, 13.7], [5.053, 10.169, 10.624], [0.422, 7.996, 5.298], [2.565, 0.055, 10.445], [6.172, 5.997, 10.963], [5.091, 6.302, 9.825], [3.931, 3.467, 7.208], [6.352, 2.299, 7.308], [4.395, 0.877, 6.397], [0.125, 0.099, 5.24], [2.744, 9.601, 5.447], [6.587, 1.144, 12.223], [6.132, 10.148, 11.826], [9.46, 7.758, 6.027], [10.199, 10.326, 14.656], [7.792, 2.586, 6.654], [8.871, 6.288, 5.807], [7.044, 3.848, 12.532], [8.39, 7.972, 13.666], [6.098, 5.552, 15.558], [8.246, 1.367, 5.664], [2.994, 1.043, 15.284], [8.867, 2.793, 7.865], [5.859, 9.446, 13.335], [2.251, 5.004, 8.739], [7.91, 5.144, 8.189], [10.201, 2.821, 11.152], [3.472, 9.816, 8.22], [0.089, 9.595, 9.695], [2.08, 2.577, 18.184], [0.533, 6.336, 19.321], [1.59, 9.625, 23.599], [3.09, 7.805, 17.821], [8.636, 1.036, 17.922], [8.521, 4.069, 17.903], [3.272, 4.354, 17.893], [6.833, 6.127, 23.602], [3.272, 9.557, 19.839], [0.642, 4.484, 17.669], [1.905, 7.875, 21.783], [9.648, 9.63, 23.55], [9.644, 6.134, 23.557], [0.781, 0.936, 17.793], [2.387, 2.344, 16.062], [5.685, 0.877, 23.171], [4.435, 4.384, 21.589], [8.277, 6.13, 22.08], [5.694, 6.122, 19.353], [4.73, 7.913, 19.35], [4.435, 0.877, 21.584], [7.16, 4.379, 21.786], [2.396, 7.984, 15.632], [7.16, 0.878, 21.786], [3.247, 6.083, 19.912], [4.391, 6.137, 23.548], [8.591, 6.112, 19.936], [0.543, 2.731, 19.542], [5.689, 4.379, 23.174], [4.732, 0.823, 19.537], [7.159, 7.879, 21.789], [4.728, 4.34, 19.454], [1.908, 0.877, 21.782], [9.687, 0.879, 21.596], [9.647, 2.628, 23.551], [6.834, 9.629, 23.602], [1.905, 4.381, 21.777], [3.023, 9.626, 22.066], [4.392, 9.63, 23.539], [9.95, 0.91, 19.446], [2.007, 9.775, 18.148], [0.442, 0.877, 23.177], [9.686, 4.381, 21.597], [5.684, 7.878, 23.175], [1.656, 6.058, 16.043], [0.443, 4.378, 23.178], [7.625, 9.721, 16.125], [0.44, 7.876, 23.181], [8.625, 8.011, 17.866], [1.589, 6.124, 23.6], [8.53, 9.691, 19.903], [1.59, 2.631, 23.594], [6.054, 0.882, 17.907], [3.276, 2.693, 19.898], [7.213, 2.548, 18.441], [3.025, 6.129, 22.069], [8.275, 9.629, 22.078], [4.392, 2.63, 23.538], [9.751, 4.425, 19.418], [6.834, 2.628, 23.598], [5.841, 9.609, 19.787], [3.296, 0.926, 18.13], [8.277, 2.628, 22.077], [9.717, 7.878, 19.523], [3.024, 2.63, 22.064], [5.848, 2.585, 19.932], [8.567, 2.622, 19.998], [9.687, 7.876, 21.596], [0.172, 3.897, 15.16], [2.162, 6.03, 18.257], [7.277, 9.648, 18.154], [4.434, 7.877, 21.586], [4.696, 3.608, 15.834], [9.035, 4.772, 13.84], [1.868, 4.588, 13.373], [8.809, 2.043, 11.51], [8.58, 5.765, 11.808], [9.675, 1.666, 15.789], [5.855, 3.877, 17.76], [0.312, 6.089, 13.408], [10.152, 7.391, 11.912], [0.834, 8.566, 16.857], [5.439, 9.812, 15.61], [4.533, 1.369, 15.01], [7.137, 6.01, 17.547], [9.306, 8.458, 15.707], [5.82, 8.293, 17.664], [3.929, 5.171, 14.186], [0.522, 9.533, 19.494], [2.925, 10.016, 16.012]]}, "run_times": ["melt and quench of 2 cells with the learned potential PET-MAD, 64 runs (162 atoms): 2,284 to 5,014 s each on 4 vCPUs (AMD EPYC, Intel Xeon).", "r²SCAN relaxation, 128 runs (162 atoms): 101 to 951 s each on 16 vCPUs (AMD EPYC, Intel Xeon).", "HSE06 single point, 4 runs (162 atoms): 421 to 576 s each on 16 vCPUs (AMD EPYC)."]}